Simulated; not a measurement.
{"formula": "SrCF", "space_group": "C2/m", "property": "Seebeck coefficient against doping and temperature", "of": {"carriers": "electrons"}, "method": {"name": "Boltzmann equation at a constant relaxation time, on r²SCAN's bands with spin–orbit coupling", "program": "The DFT code and BoltzTraP2 26.3.1", "known_error": "In our only tests with gaps over 1 eV in r²SCAN, on three oxides and TiCoSb, whose gaps reach 2.2 eV, it fell short of all 14 measured coefficients, typically by a third."}, "notes": ["BoltzTraP2 interpolated the bands from 289 k-points that symmetry leaves distinct, and misses further points near the edges by about 1 meV.", "Each mass is that of one parabolic band with as many electrons and the same conductivity or Seebeck coefficient.", "The values without an axis are for grains of all orientations side by side. In so low a symmetry the axes are the conductivity's principal ones, which are found anew at each doping and temperature.", "While one sign of carrier conducts, the coefficient depends on how the relaxation time changes with energy, and not on its length. The second set of values has scattering in proportion to the density of states, which in doped crystals missed measurements by more, nearly always falling short, and sometimes had the wrong sign.", "Doping only moves the Fermi level in the static crystal's bands, which is crude at 10²¹ per cm³. Phonon drag and polarons are left out, and whether the crystal can be so doped or so heated isn't calculated.", "The remaining notes are on the crystal's structure and ground state.", "The gap in r²SCAN is typically 20 to 30% too narrow, by our tests."], "caution": "Some of these results are doubtful; see the notes after them.", "values": {"net_doping_per_cm3": [1e+18, 1e+19, 1e+20, 1e+21], "seebeck_coefficient_microvolt_per_K": {"300 K": [-563, -366, -179, -58], "600 K": [-659, -461, -268, -109], "900 K": [-718, -519, -324, -148]}, "seebeck_coefficient_with_scattering_by_density_of_states_microvolt_per_K": {"300 K": [-509, -313, -135, -23], "600 K": [-599, -402, -210, -57], "900 K": [-653, -455, -260, -91]}, "seebeck_coefficient_by_axis_microvolt_per_K": {"best conducting": {"300 K": [-564, -367, -181, -62], "600 K": [-664, -466, -273, -116], "900 K": [-725, -527, -332, -156]}, "second": {"300 K": [-563, -366, -180, -60], "600 K": [-661, -463, -270, -110], "900 K": [-718, -520, -324, -145]}, "third": {"300 K": [-556, -359, -171, -33], "600 K": [-637, -439, -244, -75], "900 K": [-685, -487, -291, -114]}}, "conductivity_over_relaxation_time_1e18_per_ohm_m_s": {"300 K": [0.031, 0.31, 3.0, 27], "600 K": [0.029, 0.29, 2.9, 26], "900 K": [0.027, 0.27, 2.7, 25]}, "conductivity_over_relaxation_time_by_axis_1e18_per_ohm_m_s": {"best conducting": {"300 K": [0.051, 0.51, 5.0, 48], "600 K": [0.049, 0.49, 4.9, 47], "900 K": [0.048, 0.47, 4.7, 45]}, "second": {"300 K": [0.026, 0.26, 2.5, 23], "600 K": [0.024, 0.24, 2.4, 23], "900 K": [0.023, 0.23, 2.3, 21]}, "third": {"300 K": [0.016, 0.16, 1.6, 11], "600 K": [0.014, 0.14, 1.3, 9.6], "900 K": [0.011, 0.11, 1.1, 8.4]}}, "fermi_level_above_the_conduction_band_bottom_eV": {"300 K": [-0.1, -0.04, 0.03, 0.19], "600 K": [-0.27, -0.15, -0.02, 0.18], "900 K": [-0.45, -0.27, -0.09, 0.15]}, "conductivity_mass_in_electron_masses": {"300 K": [0.91, 0.91, 0.92, 1.0], "600 K": [0.96, 0.97, 0.98, 1.1], "900 K": [1.0, 1.0, 1.0, 1.1]}, "seebeck_mass_in_electron_masses": {"300 K": [1.7, 1.7, 1.7, 1.9], "600 K": [1.8, 1.8, 1.8, 2.0], "900 K": [1.9, 1.9, 1.9, 2.0]}, "highest_power_factor_over_relaxation_time_1e10_W_per_m_K2_s": {"300 K": 10, "600 K": 32, "900 K": 55}, "doping_at_that_power_factor_per_cm3": {"300 K": 2e+20, "600 K": 9e+20, "900 K": 1e+21}, "seebeck_coefficient_at_that_power_factor_microvolt_per_K": {"300 K": -130, "600 K": -117, "900 K": -148}, "gap_of_these_bands_eV": 3.97}, "structure": {"cell": {"a": 7.198, "b": 4.097, "c": 7.235, "beta": 95.52}, "sites": [["Sr", "4i", 0.1469, 0, 0.2676], ["C", "4i", 0.453, 0, 0.0682], ["F", "4i", 0.1775, 0, 0.613]], "relaxed_in": "r²SCAN", "starting_structure": "a calculated one from the Alexandria database"}, "ground_state": {"method": "r²SCAN", "program": "dft", "energy_above_hull_meV_per_atom": 16, "magnetic_order": "none"}, "notes_on_the_results": {"notes": ["The bands have a gap of 3.97 eV, against a gap of 3.97 eV without spin–orbit coupling.", "Within 0.3 eV of their bottom, the conduction bands have minima at the zone-boundary point k = (0.5, 0.5, 0) (2 valleys) and at Γ (one valley, 0.26 eV higher). Here k is in the reciprocal axes of the conventional cell. Valleys with a barrier of under 15 meV between them count as one.", "The highest power factor is sought among the dopings of 10¹⁷ to 10²¹ per cm³ that give the coefficient the carriers' own sign, and leave the Fermi level within 0.5 eV of the gap. At 900 K it is still rising at one of those limits."]}, "run_times": {"this_property": ["r²SCAN+SOC single point with band energies, 3 runs (6 atoms, 96 k-points): from 5 s (bands at 32 k-points) to 13 s (bands at 182 k-points) on 16 vCPUs (AMD EPYC), summing to 28 s.", "BoltzTraP2, band interpolation and Boltzmann transport (6 atoms, 5 bands, 289 irreducible k-points): 11 s on 4 vCPUs (AMD EPYC).", "BoltzTraP2, band interpolation and search for valleys (6 atoms, 5 bands, 289 irreducible k-points): 6 s on 4 vCPUs (AMD EPYC).", "Together these used 8.6 vCPU-minutes."]}}